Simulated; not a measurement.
{"formula": "RbNa2Fe3(P2O7)2Cl", "space_group": "C2/c", "property": "a calculation that gave no result", "of": {"calculation": "magnetocrystalline anisotropy", "settings": {"functional": "r2SCAN", "self-consistent": false}}, "method": {"name": "magnetocrystalline anisotropy, for the crystal as relaxed in r²SCAN+U (U = 2.5 eV on Fe)", "program": "dft"}, "notes": ["The remaining notes are on the crystal's structure and ground state.", "In our tests on oxides, the gap in r²SCAN with a U missed measured ones by 0.5 eV on average, and was about as often too wide as too narrow.", "r²SCAN+U can choose the wrong magnetic order, or give one to a crystal that really has none."], "structure": {"cell": {"a": 20.886, "b": 5.194, "c": 13.706, "beta": 119.04}, "sites": [["Rb", "4a", 0, 0, 0], ["Na", "8f", 0.2205, 0.0362, 0.1521], ["Fe", "4e", 0, 0.5579, 0.25], ["Fe", "8f", 0.1533, 0.0087, 0.8417], ["P", "8f", 0.118, 0.4859, 0.6721], ["P", "8f", 0.1585, 0.4766, 0.4925], ["O", "8f", 0.0392, 0.5008, 0.6477], ["O", "8f", 0.1072, 0.4666, 0.0487], ["O", "8f", 0.1194, 0.3728, 0.8837], ["O", "8f", 0.1511, 0.2179, 0.7081], ["O", "8f", 0.1571, 0.1861, 0.4746], ["O", "8f", 0.1684, 0.3034, 0.247], ["O", "8f", 0.2329, 0.4194, 0.0747], ["Cl", "4e", 0, 0.0363, 0.25]], "relaxed_in": "r²SCAN+U (U = 2.5 eV on Fe)", "starting_structure": "a measured one from the Crystallography Open Database"}, "ground_state": {"method": "r²SCAN+U", "program": "dft", "energy_above_hull_meV_per_atom": 0, "magnetic_order": "antiferromagnetic"}, "notes_on_the_results": {"notes": ["The anisotropy is not settled, since the spins' response to spin–orbit coupling comes out unstable. An unstable response may be the method's fault, or the calculated collinear order may be no minimum."]}, "run_times": {"this_calculation": ["r²SCAN single point with force-theorem magnetic anisotropy, stopped by an error, 2 runs (100 atoms, 8 k-points, spin-polarised): 21 to 22 min each on 16 vCPUs (AMD EPYC).", "r²SCAN single point with force-theorem magnetic anisotropy, stopped by an error (100 atoms, 8 k-points, spin-polarised): 24 min on 32 vCPUs (AMD EPYC).", "Together these used 24 vCPU-hours."]}}